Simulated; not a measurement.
{"formula": "NaSr3TaS6", "space_group": "R-3c", "property": "electric field gradients and quadrupole couplings", "method": {"name": "r²SCAN", "program": "dft", "known_error": "In our tests on 74 crystals, 83 quadrupole couplings of various elements lay typically 10% from the measured ones, and within 25% four times in five, though small ones can be far off."}, "notes": ["The gradients are for atoms at rest. Vzz is the tensor's principal value of largest size. A coupling is the size of eQVzz/h, for the isotope's tabulated quadrupole moment Q (Stone, IAEA, INDC(NDS)-0833, 2021).", "Spin–orbit coupling is left out, which can move the gradients at and beside Ta. In our tests it moved some heavy elements' by next to nothing, and Bi's in Bi₂Se₃ by over half.", "The remaining notes are on the crystal's structure and ground state.", "The gap in r²SCAN is typically 20 to 30% too narrow, by our tests.", "With spin–orbit coupling a gap in r²SCAN is usually too narrow, so it needn't be nearer the real one than the gap without."], "structure": {"cell": {"a": 11.465, "c": 13.835}, "sites": [["Na", "6a", 0, 0, 0.25], ["Sr", "18e", 0.3735, 0, 0.25], ["Ta", "6b", 0, 0, 0], ["S", "36f", 0.0292, 0.1878, 0.3967]], "relaxed_in": "r²SCAN", "starting_structure": "a guess, made by putting other elements into another crystal's structure, and relaxing or resizing it with learned potentials"}, "values": {"sites": {"Na": {"Vzz_1e21_V_per_m2": -0.79, "asymmetry": 0.0, "Vzz_axis": "along c", "isotope": "23Na", "quadrupole_coupling_size_MHz": 1.98, "highest_NQR_line_MHz": 0.988}, "Sr": {"Vzz_1e21_V_per_m2": -3.81, "asymmetry": 0.23, "isotope": "87Sr", "quadrupole_coupling_size_MHz": 28.1, "highest_NQR_line_MHz": 4.66}, "Ta": {"Vzz_1e21_V_per_m2": -1.0, "asymmetry": 0.0, "isotope": "181Ta", "quadrupole_coupling_size_MHz": 76.5, "highest_NQR_line_MHz": 16.4}, "S": {"Vzz_1e21_V_per_m2": 2.44, "asymmetry": 0.45, "isotope": "33S", "quadrupole_coupling_size_MHz": 4.1, "highest_NQR_line_MHz": 2.12}}}, "ground_state": {"method": "r²SCAN", "program": "dft", "energy_above_hull_meV_per_atom": 6, "magnetic_order": "none"}, "run_times": {"this_property": ["r²SCAN single point with electric field gradients (22 atoms, 108 k-points): 11 s on 16 vCPUs (Intel Xeon)."]}}